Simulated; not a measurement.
{"material": "amorphous SiO₂/largely crystalline HfO₂ with an oxide layer of 50% Be and 50% Ge", "family": "dipole layers between amorphous silica and largely crystalline hafnia", "design": {"dopant": "Be", "codopant": "Ge", "share": 50}, "added_cations_1e14_per_cm2": {"Be": 3.63, "Ge": 3.63}, "method": "Learned potentials made this structure. NEP89 quenched the two films, and PET-MAD relaxed them, and then, with every mass set to 25 u, melted the middle of the stack at 5000 K, held it at 3200 K for 4.5 ps, cooled it to 1400 K in 9 ps and then to 100 K, and relaxed it. r²SCAN at 500 eV (PAW, Γ point, dipole correction) then relaxed it for up to 12 steps, towards 0.12 eV/Å. Atoms tagged 0 stayed where the potentials put them, and those tagged 2 moved as one body. The undoped stacks' and crystalline oxides' values were calculated beforehand in the DFT code, with the same PAW files. A threshold shift is the vacuum step of a blank, which is the same stack with a layer of HfO₂, less this stack's.", "check_against_measurements": "This method missed its check: for six elements, differences between mean shifts were 0.32 V off, where 0.25 was allowed and predicting no change gives 0.44. That supports a large change's direction, and not its size. The other quantities are unchecked. No measured shift was compared for Be. No measured shift was compared for Ge.", "limits": "There is no silicon channel, gate metal or fixed charge, and the layer was put at the interface by hand. The potentials have no explicit long-range electrostatics. PET-MAD's energies favour large dipoles more than r²SCAN's do, so it probably exaggerates differences between layers. The slab's free faces can set its gap. The melt's height is fixed by an assumed volume for each oxide, which the added thickness mostly repeats.", "note": "This is one small glass. Its step scatters from glass to glass by 0.6 to 1.2 V, depending on the layer, so only the mean of many is a prediction. A state's shares are as the DFT code divides it among the atoms, and another division would give other shares.", "zero_of_the_shifts": "The blank only adds HfO₂ to HfO₂, which should shift nothing, yet its vacuum step lies 0.26 ± 0.05 V from that of the stack with no layer, for an unknown cause. So the zero of these shifts is unsure by about that much, and those from the blank were mostly more negative than the measured ones.", "threshold_shift_of_all_cells_V": {"mean": 0.158, "standard_error": 0.072, "cells": 126, "mean_from_the_stack_with_no_layer": 0.423}, "r2SCAN": {"vacuum_step_hafnia_less_silica_eV": -1.537, "slab_gap_eV": 3.887, "highest_filled_state_shares": {"O": 0.95, "Si": 0.01, "Hf": 0.03, "Be": 0.01, "Ge": 0.0}, "lowest_empty_state_shares": {"O": 0.33, "Si": 0.0, "Hf": 0.65, "Be": 0.01, "Ge": 0.0}, "threshold_shift_V": 0.571, "largest_force_left_eV_per_angstrom": 0.111, "dopants": {"Be": {"effective_coordination_number": 3.21, "oxygen_bond_angstrom": 1.592, "share_of_its_oxygens_on_Si": 0.29, "share_of_its_oxygens_on_Hf": 0.79}, "Ge": {"effective_coordination_number": 3.99, "oxygen_bond_angstrom": 1.736, "share_of_its_oxygens_on_Si": 0.64, "share_of_its_oxygens_on_Hf": 0.21}}, "Si_O_Si_bridges": 38, "oxygens_on_one_Si": 20, "O_O_bonds": 0}, "HSE06_on_that_structure": {"vacuum_step_hafnia_less_silica_eV": -1.649, "slab_gap_eV": 5.018}, "structure_from_the_learned_potentials": {"cell_angstrom": [10.5, 10.5, 28.0], "elements": "O Si Si Si O O O Si O O O O O O O Si O O Si Si O O Si O O Si O O Si O Si O Si O Si O O O Si O O O O O Si Si O O O Si O O O O Si O O Si O O O O O Si O Si O Si Si Si O O O O Hf O O O Hf Hf O Hf O Hf Hf O O Hf O O O O Hf O O O O Hf Hf O O O Hf O O Hf O O O O Hf O Hf Hf O O Hf Hf Hf O O O O O O O O O Hf O O Hf Hf Hf Hf O O O O Hf O O O O O O O Be Ge Ge O O O O O Be O O Be Ge O Ge Be O", "tags": "00010101100101010011101101110001011110000001000010010101011110101100010112121211111222221212111212222222112122211212121121221211112122121122211111111111111111111111", "positions_angstrom": [[7.743, 0.365, 5.395], [9.655, 6.299, 8.014], [7.18, 1.645, 6.27], [8.561, 6.662, 10.911], [1.966, 5.513, 5.597], [2.932, 4.035, 9.572], [10.245, 7.582, 7.229], [1.532, 8.955, 9.953], [2.318, 9.433, 11.297], [6.762, 8.245, 5.201], [7.498, 1.3, 7.848], [1.02, 10.048, 13.712], [8.402, 5.485, 7.363], [5.686, 7.991, 11.361], [0.429, 5.288, 7.935], [4.942, 8.942, 15.548], [3.124, 0.401, 6.621], [3.268, 7.054, 7.359], [10.384, 3.797, 14.428], [1.928, 0.025, 12.452], [10.3, 2.996, 13.06], [9.973, 4.476, 5.644], [5.573, 6.441, 10.868], [3.638, 2.984, 11.82], [5.882, 6.712, 7.188], [8.896, 1.584, 15.825], [8.295, 8.16, 11.422], [7.065, 9.955, 9.961], [1.796, 0.036, 7.491], [5.55, 1.588, 6.071], [4.544, 6.226, 7.946], [0.14, 9.852, 9.939], [3.195, 3.532, 8.038], [9.095, 6.769, 9.41], [9.015, 6.474, 14.99], [6.89, 9.918, 12.633], [5.098, 2.807, 17.265], [1.057, 1.199, 8.386], [6.973, 10.341, 8.397], [4.412, 6.795, 5.061], [4.245, 4.676, 7.564], [9.366, 8.758, 5.209], [4.045, 2.17, 8.147], [3.329, 0.568, 13.034], [7.913, 9.271, 5.79], [8.308, 4.665, 5.966], [7.144, 5.593, 5.162], [2.264, 9.379, 8.537], [8.98, 6.29, 16.669], [2.872, 6.86, 5.782], [5.365, 10.351, 8.039], [4.842, 6.571, 9.451], [7.734, 9.245, 7.438], [1.287, 7.361, 10.151], [6.051, 6.814, 5.576], [8.099, 0.885, 14.617], [7.751, 3.126, 5.94], [6.949, 9.041, 11.316], [6.468, 4.075, 15.505], [4.513, 5.409, 11.563], [1.746, 7.275, 12.949], [1.903, 3.441, 7.026], [5.872, 1.904, 13.1], [0.908, 4.65, 6.503], [9.824, 2.074, 10.355], [3.284, 4.372, 11.121], [0.64, 10.018, 6.52], [0.274, 8.526, 6.029], [4.538, 0.976, 7.189], [0.373, 0.975, 9.888], [1.712, 7.989, 5.391], [3.805, 5.632, 14.488], [1.288, 5.573, 17.675], [2.137, 5.828, 21.118], [9.752, 2.203, 18.896], [10.11, 2.333, 20.911], [7.516, 6.306, 14.375], [2.138, 9.329, 21.12], [4.153, 2.442, 18.9], [4.806, 5.837, 18.826], [0.776, 0.683, 19.179], [9.989, 5.727, 18.655], [1.32, 9.412, 17.472], [3.603, 9.328, 22.518], [6.268, 0.585, 21.416], [7.383, 2.336, 21.119], [4.855, 5.834, 20.934], [6.268, 7.582, 21.416], [6.135, 7.874, 15.881], [4.898, 0.582, 22.891], [1.367, 3.886, 15.062], [7.714, 4.085, 22.935], [10.062, 9.27, 18.763], [5.991, 4.082, 19.282], [0.636, 3.894, 19.317], [7.38, 9.334, 21.121], [3.852, 2.715, 14.765], [3.603, 2.327, 22.518], [8.86, 2.333, 22.499], [10.152, 7.583, 22.865], [7.712, 0.586, 22.934], [10.108, 5.832, 20.911], [3.602, 5.828, 22.516], [4.855, 9.333, 20.935], [3.622, 7.617, 19.041], [0.251, 9.304, 15.457], [2.455, 7.577, 22.934], [8.74, 0.439, 19.093], [2.455, 4.078, 22.934], [4.898, 7.579, 22.891], [1.023, 0.578, 21.399], [7.952, 1.804, 17.206], [2.271, 7.403, 17.625], [1.023, 4.078, 21.396], [2.434, 2.937, 17.575], [2.455, 0.577, 22.939], [5.823, 5.869, 15.284], [8.86, 5.832, 22.498], [3.05, 3.969, 15.962], [3.374, 4.348, 19.277], [10.154, 4.08, 22.867], [9.213, 8.928, 17.013], [10.151, 0.582, 22.866], [4.898, 4.081, 22.892], [3.785, 5.83, 17.007], [4.856, 2.335, 20.935], [3.41, 0.457, 18.718], [6.099, 7.588, 19.214], [4.907, 9.429, 18.768], [1.772, 7.69, 15.598], [2.138, 2.326, 21.12], [7.516, 7.721, 17.574], [1.022, 7.579, 21.396], [8.859, 9.332, 22.498], [6.894, 3.699, 17.395], [7.382, 5.833, 21.119], [9.961, 5.349, 14.351], [8.767, 3.997, 18.487], [7.713, 7.582, 22.933], [6.268, 4.084, 21.417], [10.108, 9.332, 20.911], [6.423, 5.804, 17.364], [0.832, 7.569, 19.184], [10.198, 0.71, 16.163], [7.114, 5.87, 10.932], [9.608, 7.945, 14.634], [9.808, 6.039, 11.746], [1.965, 4.194, 18.494], [6.574, 0.534, 13.889], [1.012, 6.414, 11.623], [4.033, 8.989, 16.893], [5.509, 10.388, 15.111], [1.196, 1.19, 11.462], [1.861, 4.911, 11.678], [8.845, 7.44, 19.066], [1.971, 0.135, 18.304], [6.712, 9.596, 17.747], [4.13, 8.286, 14.287], [7.287, 0.439, 18.364], [2.826, 7.102, 14.284], [9.355, 3.111, 15.528], [4.14, 2.093, 13.205], [10.47, 2.319, 11.762], [5.969, 0.762, 19.286]]}, "structure_after_r2SCAN": {"cell_angstrom": [10.5, 10.5, 28.0], "elements": "O Si Si Si O O O Si O O O O O O O Si O O Si Si O O Si O O Si O O Si O Si O Si O Si O O O Si O O O O O Si Si O O O Si O O O O Si O O Si O O O O O Si O Si O Si Si Si O O O O Hf O O O Hf Hf O Hf O Hf Hf O O Hf O O O O Hf O O O O Hf Hf O O O Hf O O Hf O O O O Hf O Hf Hf O O Hf Hf Hf O O O O O O O O O Hf O O Hf Hf Hf Hf O O O O Hf O O O O O O O Be Ge Ge O O O O O Be O O Be Ge O Ge Be O", "tags": "00010101100101010011101101110001011110000001000010010101011110101100010112121211111222221212111212222222112122211212121121221211112122121122211111111111111111111111", "positions_angstrom": [[7.743, 0.365, 5.395], [9.655, 6.299, 8.014], [7.18, 1.645, 6.27], [8.533, 6.651, 10.872], [1.966, 5.513, 5.597], [2.887, 4.074, 9.541], [10.245, 7.582, 7.229], [1.493, 8.991, 9.932], [2.272, 9.508, 11.26], [6.762, 8.245, 5.201], [7.498, 1.3, 7.848], [0.923, 10.205, 13.612], [8.402, 5.485, 7.363], [5.693, 7.983, 11.385], [0.429, 5.288, 7.935], [4.825, 9.138, 15.398], [3.124, 0.401, 6.621], [3.268, 7.054, 7.359], [10.311, 3.955, 14.288], [1.879, 0.128, 12.377], [10.199, 3.138, 12.931], [9.973, 4.476, 5.644], [5.562, 6.45, 10.84], [3.574, 3.001, 11.729], [5.882, 6.712, 7.188], [8.815, 1.776, 15.711], [8.291, 8.14, 11.425], [7.064, 9.942, 9.957], [1.796, 0.036, 7.491], [5.55, 1.588, 6.071], [4.544, 6.226, 7.946], [0.099, 9.883, 9.917], [3.195, 3.532, 8.038], [9.073, 6.82, 9.379], [8.954, 6.646, 14.875], [6.92, 9.922, 12.629], [4.983, 3.006, 17.117], [1.057, 1.199, 8.386], [6.973, 10.341, 8.397], [4.412, 6.795, 5.061], [4.245, 4.676, 7.564], [9.366, 8.758, 5.209], [4.045, 2.17, 8.147], [3.272, 0.639, 12.995], [7.913, 9.271, 5.79], [8.308, 4.665, 5.966], [7.144, 5.593, 5.162], [2.264, 9.379, 8.537], [8.915, 6.488, 16.553], [2.872, 6.86, 5.782], [5.365, 10.351, 8.039], [4.804, 6.63, 9.443], [7.734, 9.245, 7.438], [1.248, 7.399, 10.101], [6.051, 6.814, 5.576], [8.05, 1.031, 14.513], [7.751, 3.126, 5.94], [6.956, 9.036, 11.314], [6.308, 4.275, 15.351], [4.509, 5.411, 11.528], [1.616, 7.4, 12.857], [1.903, 3.441, 7.026], [5.827, 1.952, 12.914], [0.908, 4.65, 6.503], [9.741, 2.091, 10.279], [3.256, 4.417, 11.081], [0.64, 10.018, 6.52], [0.274, 8.526, 6.029], [4.538, 0.976, 7.189], [0.325, 1.008, 9.855], [1.712, 7.989, 5.391], [3.69, 5.801, 14.343], [1.198, 5.785, 17.525], [1.993, 6.052, 20.951], [9.643, 2.422, 18.727], [9.966, 2.556, 20.744], [7.447, 6.489, 14.289], [1.994, 9.552, 20.954], [4.022, 2.65, 18.739], [4.704, 6.047, 18.66], [0.66, 0.909, 19.01], [9.88, 5.949, 18.485], [1.218, 9.623, 17.328], [3.46, 9.551, 22.351], [6.124, 0.808, 21.249], [7.239, 2.559, 20.952], [4.711, 6.057, 20.767], [6.124, 7.806, 21.25], [6.023, 8.086, 15.743], [4.754, 0.805, 22.724], [1.306, 4.015, 14.897], [7.57, 4.308, 22.768], [9.94, 9.495, 18.605], [5.877, 4.299, 19.117], [0.525, 4.112, 19.148], [7.236, 9.558, 20.954], [3.814, 2.85, 14.641], [3.459, 2.55, 22.351], [8.716, 2.556, 22.332], [10.008, 7.806, 22.699], [7.568, 0.809, 22.767], [9.965, 6.055, 20.744], [3.458, 6.051, 22.349], [4.711, 9.556, 20.768], [3.514, 7.824, 18.894], [0.148, 9.495, 15.341], [2.311, 7.8, 22.768], [8.618, 0.667, 18.937], [2.312, 4.301, 22.767], [4.755, 7.802, 22.724], [0.88, 0.801, 21.232], [7.824, 2.012, 17.044], [2.171, 7.616, 17.488], [0.879, 4.301, 21.229], [2.31, 3.135, 17.423], [2.311, 0.801, 22.772], [5.715, 6.084, 15.148], [8.716, 6.055, 22.332], [2.987, 4.125, 15.804], [3.26, 4.571, 19.096], [10.01, 4.303, 22.7], [9.086, 9.148, 16.862], [10.007, 0.806, 22.7], [4.755, 4.305, 22.725], [3.712, 6.039, 16.836], [4.712, 2.558, 20.768], [3.282, 0.666, 18.552], [5.978, 7.802, 19.049], [4.783, 9.649, 18.606], [1.676, 7.886, 15.47], [1.994, 2.55, 20.953], [7.402, 7.943, 17.429], [0.879, 7.802, 21.229], [8.715, 9.556, 22.332], [6.777, 3.903, 17.234], [7.238, 6.056, 20.952], [9.904, 5.515, 14.251], [8.656, 4.206, 18.326], [7.569, 7.806, 22.766], [6.124, 4.307, 21.25], [9.964, 9.556, 20.744], [6.343, 6.007, 17.205], [0.703, 7.784, 19.018], [10.124, 0.928, 16.088], [7.092, 5.862, 10.861], [9.543, 8.11, 14.513], [9.782, 5.996, 11.669], [1.852, 4.421, 18.32], [6.544, 0.637, 13.771], [0.961, 6.451, 11.558], [3.917, 9.193, 16.741], [5.411, 10.58, 14.976], [1.151, 1.284, 11.383], [1.857, 4.982, 11.66], [8.722, 7.67, 18.92], [1.845, 0.377, 18.12], [6.598, 9.808, 17.614], [4.02, 8.46, 14.146], [7.168, 0.653, 18.223], [2.72, 7.272, 14.169], [9.27, 3.297, 15.395], [4.103, 2.153, 13.118], [10.385, 2.408, 11.664], [5.846, 0.995, 19.123]]}, "run_times": ["melt and quench of 2 cells with the learned potential PET-MAD, 64 runs (164 atoms): 3,076 to 6,267 s each on 4 vCPUs (AMD EPYC).", "r²SCAN relaxation, 128 runs (164 atoms): 103 to 547 s each on 16 vCPUs (AMD EPYC, Intel Xeon).", "HSE06 single point, 4 runs (164 atoms): 415 to 1,285 s each on 16 vCPUs (AMD EPYC, Intel Xeon)."]}